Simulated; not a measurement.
{"formula": "ZnAu2O4", "space_group": "I4_1/amd", "property": "band gap under pressure", "method": {"name": "r²SCAN, from cells of slightly less and more volume with the shape and atoms relaxed, at 0 K", "program": "dft", "known_error": "In our tests of r²SCAN on nine mostly stiff crystals without moments, the gap's dE/d ln V was on average 1.0 eV from the measured one and its dE/dP 7 meV per GPa, though a soft crystal's error per GPa can be many times that."}, "notes": ["The slopes leave out spin–orbit coupling, which can change them.", "The remaining notes are on the crystal's structure and ground state.", "The gap of an oxide of Zn, Cd, In or tetravalent Sn in r²SCAN is often half the real one."], "caution": "Some of these results are doubtful; see the notes after them.", "structure": {"origin_choice": 2, "cell": {"a": 5.85, "c": 11.588}, "sites": [["Zn", "4a", 0, 0.75, 0.125], ["Au", "8d", 0, 0, 0.5], ["O", "16h", 0, 0.0238, 0.221]], "relaxed_in": "r²SCAN", "starting_structure": "a guess, made by putting other elements into another crystal's structure, and relaxing or resizing it with learned potentials"}, "values": {"gap_slope_with_pressure_meV_per_GPa": -24.8, "gap_slope_with_log_volume_eV": 1.47, "least_direct_gap_slope_with_log_volume_eV": -0.24, "hydrostatic_bulk_modulus_GPa": 59.5}, "ground_state": {"method": "r²SCAN", "program": "dft", "energy_above_hull_meV_per_atom": 91, "band_gap_eV": 1.14, "band_gap_with_spin_orbit_eV": 1.16, "magnetic_order": "none"}, "notes_on_the_results": {"notes": ["With 2% less and more volume (steps of 0.02 in ln V), and the shape and atoms relaxed, the pressure changes by +1.28 and −1.10 GPa, which is a bulk modulus of 59.5 GPa. Each 1% of volume changes a by −0.01% and c by 1.03%.", "The r²SCAN gap changes by −33 meV when squeezed and by +26 meV when stretched, so dE/d ln V is 1.47 eV and dE/dP is −24.8 meV per GPa.", "The least direct gap changes by +3 meV when squeezed and by −7 meV when stretched, so its dE/d ln V is −0.24 eV and its dE/dP is 4.1 meV per GPa. The two sides differ, so that slope is rough.", "A slope of under 1 eV in the volume is within the method's error, so even its sign is unsure.", "The remaining notes are on the crystal's structure and ground state.", "The crystal lies 91 meV per atom above another structure of this formula, one from our own calculations in space group C2/m."]}, "run_times": {"this_property": ["r²SCAN relaxation in a fixed cell, 5 runs (14 atoms, 200 k-points): from 6 s (1 step) to 10 s (4 steps) on 16 vCPUs, summing to 37 s.", "r²SCAN single point with band energies, 3 runs (14 atoms, 75 k-points, bands at 38 k-points): 20 to 27 s each on 4 vCPUs (Intel Xeon), summing to 67 s.", "Together these used 14 vCPU-minutes."]}}